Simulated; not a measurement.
{"formula": "KGdS2", "space_group": "R-3m", "property": "electric field gradients and quadrupole couplings", "method": {"name": "r²SCAN+rVV10", "program": "dft", "known_error": "In our tests on 74 crystals, none a known magnet or with a U, 83 quadrupole couplings lay typically 10% from the measured ones, but small ones can be far off, and in four salts with nearly degenerate d orbitals Fe's Mössbauer splittings were mostly 1.6 to 3 times too large."}, "notes": ["The gradients are for atoms at rest. Vzz is the tensor's principal value of largest size. A coupling is the size of eQVzz/h, for the isotope's tabulated quadrupole moment Q (Stone, IAEA, INDC(NDS)-0833, 2021).", "Spin–orbit coupling is left out, which can move the gradients at and beside Gd. In our tests it moved some heavy elements' by next to nothing, and Bi's in Bi₂Se₃ by over half.", "The gradient at Gd is less sure than the known error says: in our tests on three metals, Gd's was 0.4 to 1.6 times the measured one.", "The gradients are those of the magnetic state, whose order, uneven filling of the orbitals or slight distortion can give a site a gradient or an asymmetry that the structure's symmetry forbids. Where it makes a site's atoms differ, the largest is given. An NQR line leaves out the hyperfine field of that order, which would split it.", "The remaining notes are on the crystal's structure and ground state.", "The gap in r²SCAN+rVV10 is typically 20 to 30% too narrow, by our tests.", "r²SCAN+rVV10 can choose the wrong magnetic order, or give one to a crystal that really has none."], "structure": {"cell": {"a": 4.07, "c": 21.799}, "sites": [["K", "3a", 0, 0, 0], ["Gd", "3b", 0, 0, 0.5], ["S", "6c", 0, 0, 0.2353]], "relaxed_in": "r²SCAN+rVV10", "starting_structure": "a measured one from the Crystallography Open Database"}, "values": {"sites": {"K": {"Vzz_1e21_V_per_m2": -1.7, "asymmetry": 0.0, "Vzz_axis": "along c", "isotope": "39K", "quadrupole_coupling_size_MHz": 2.48, "highest_NQR_line_MHz": 1.24}, "Gd": {"Vzz_1e21_V_per_m2": 4.58, "asymmetry": 0.01, "isotope": "155Gd", "quadrupole_coupling_size_MHz": 141, "highest_NQR_line_MHz": 70.3}, "S": {"Vzz_1e21_V_per_m2": 0.035, "asymmetry": 0.29, "isotope": "33S", "quadrupole_coupling_size_MHz": 0.059, "highest_NQR_line_MHz": 0.03}}}, "ground_state": {"method": "r²SCAN+rVV10", "program": "dft", "energy_above_hull_meV_per_atom": 0, "magnetic_order": "antiferromagnetic"}, "notes_on_the_results": {"notes": ["The remaining notes are on the crystal's structure and ground state.", "An estimate puts this formula's other structure higher. It rests on a stored DFT result in the DFT code's r²SCAN, shifted by a fit to the scale of the DFT code's r²SCAN+rVV10. Only the shift depends on a structure that a learned potential relaxed."]}, "run_times": {"this_property": ["r²SCAN+rVV10 single point with electric field gradients (8 atoms, 200 k-points, spin-polarised): 16 s on 16 vCPUs (AMD EPYC)."]}}